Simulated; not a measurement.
{"compound": "Sc(C8H17N2)3", "formula": "C24H51N6Sc", "g_per_mol": 468.7, "ligands_with_charges_guessed_from_their_bond_lengths": {"C8H17N2": "CC[N-]C(C)=NC(C)(C)C, bound by 2 N in the start"}, "crystal": "This packing is hypothetical. The start is the measured structure of Gd(C8H17N2)3 (at 143 K, Michael Krasnopolski et al., 2013, doi:10.1021/ic301826s; COD 4331683), with its Gd replaced by Sc. A real crystal of the compound, if there is one, may pack or join in another way, which would probably make it less volatile. As it's used here, it's in P2_1/c and is made of molecules, with 4 C24H51N6Sc in a primitive cell.", "method": "Plane-wave PAW DFT in VASP 6.6.1, at 520 eV, without spin–orbit coupling. rev-vdW-DF2 relaxed the crystal, with its cell and in its starting symmetry unless a mode at Γ proved clearly unstable, and the free molecule. r²SCAN-D4, r²SCAN+rVV10 and, in all but the dearest crystals, PBE0-D4 are single points on those structures. The compound is taken to stay this crystal and to evaporate whole: melting, other crystal forms, the loss of a ligand and decomposition weren't calculated, so a value doesn't show that it can be sublimed. Each molecule is in a cube that keeps it over 9 Å from its images, with a dipole correction. The crystal's k-mesh is 2×1×1 for its energies, in a primitive cell of 9.6×15.1×19.1 Å, and repeats over at least 10.5 Å for its relaxation. PBE0's exact exchange is cut off at 7 Å in both phases. No larger or smaller molecule was tried in the vapour. Its vibrations weren't calculated, so it has no vapour pressure, and the crystal's stability is untested.", "known_errors": ["In a check against measurements, rev-vdW-DF2 met our marks for enthalpies and temperatures, but missed our mark for changes between like compounds. They're mostly halides, carbonyls, cyclopentadienyls and β-diketonates, with no amide or alkoxide. Some vibrations, single points and gases' shapes were redone after its first scores.", "On 69 measured crystals the enthalpy's mean error was 13% in rev-vdW-DF2, 13% in r²SCAN-D4, 19% in r²SCAN+rVV10 and 11% in PBE0-D4, with biases of +8%, +3%, +17% and +3%. Part of that is the measurements', as two of one compound differ by 13% on average, in the 39 that have several. In rev-vdW-DF2 the change between 92 like pairs was off by 14 kJ/mol (81% of its mean size), with the right sign in 40 of the 53 changes of 10 kJ/mol or more.", "On 29, the kelvins at which a measured pressure is reached were off by 8%, 12%, 8% and 12%, in that order of methods, and the pressures by a mean 1.0, 1.6, 1.0 and 1.7 powers of ten. For the 16 metal-organics, hypothetical packings included, log10 of the calculated pressure over the measured one averaged +1.2, +1.9, +0.1 and +2.4, and 9 M(acac)3's entropies of sublimation were 12 to 20% too high, which r²SCAN+rVV10's high enthalpies offset.", "Hypothetical packings were off by 24% in 25 enthalpies and 15% in 6 temperatures, in rev-vdW-DF2. The worst temperature, ZrBr4's, was off by -44%.", "A second DFT program, our DFT code, repeated 44 early crystals' static energies on the same structures. It differed by a mean 1.5% in r²SCAN+rVV10, but was always lower in rev-vdW-DF2: by 4 to 7% for compounds with carbon, and by up to 18% for halides.", "In small crystals, 680 eV (six tested) or finer grids (five) moved the static energies by 0.6% at most. Another 3 Å on the least vacuum and the mesh's least repeat (eleven) moved them by up to 0.3%, or 2% in SbI3. A larger cell for the vibrations moved six crystals' entropies by up to 1.6%, and their lowest optical modes by up to 7%, but in 39 whose first cell had forces of over 0.04 eV/Å it moved the entropy by up to 6%, and in 17 of those a low mode by 10 to 58%. ", "For a random 30 early molecules of over 35 atoms, a longer search of the gas's shapes, from another seed, gained at most 0.6 kJ/mol (0.3% of the static energy). "], "spin": {"net_unpaired_electrons": "0", "about": "No other spin of the crystal's own molecule was calculated."}, "sublimation": [{"change": "Sc(C8H17N2)3, crystal → Sc(C8H17N2)3, gas", "static_energy_kJ_per_mol": {"rev-vdW-DF2": 140.2, "r²SCAN-D4": 125.5, "r²SCAN+rVV10": 150.4, "PBE0-D4": 111.3, "range": "39.1 kJ/mol, 30% of their mean size"}, "enthalpy_at_298_K_kJ_per_mol_guessed_as_2RT_less": {"rev-vdW-DF2": 135.3, "r²SCAN-D4": 120.5, "r²SCAN+rVV10": 145.4, "PBE0-D4": 106.4, "range": "39.0 kJ/mol, 31% of their mean size"}}], "parts_of_the_first_static_energy_kJ_per_mol": {"parting_the_rigid_molecules_in_rev-vdW-DF2": 157.3, "their_relaxing_in_the_gas_in_rev-vdW-DF2": -17.1, "the_D4_term_of_r²SCAN-D4": 96.0, "the_D4_term_of_PBE0-D4": 148.1}, "in_rev-vdW-DF2": {"mean_bonds_Å": {"relaxed_crystal": {"Sc–N": 2.227}, "gas": {"Sc–N": 2.211}}, "crystal": {"density_g_per_cm3": 1.14, "short_contacts_between_molecules_Å": {"H···H": 2.04, "C···H": 2.75, "N···H": 2.81}, "space_group": "P2_1/c", "hall_symbol": "-P 2ybc", "cell_Å_and_degrees": [9.563, 19.15, 16.481, 90.0, 115.204, 90.0], "fractional_sites": "Sc 0.2457 0.9013 0.2675; N 0.2470 0.8271 0.3702; N 0.2205 0.9345 0.1335; N 0.4318 0.9713 0.3534; N 0.3714 0.7984 0.2859; N 0.0327 0.8708 0.1455; N 0.1846 0.0026 0.3129; C 0.1048 0.8751 0.4507; C 0.4310 0.0128 0.1446; C 0.6833 0.9202 0.3826; C 0.6111 0.7316 0.3075; C 0.3440 0.6868 0.2028; C 0.4500 0.7934 0.1652; C 0.8979 0.7604 0.0712; C 0.7440 0.8708 0.0594; C 0.8770 0.8091 0.2047; C 0.9097 0.0134 0.2250; C 0.0715 0.1192 0.2520; C 0.0242 0.0641 0.3779; C 0.3631 0.7098 0.3997; C 0.0191 0.8925 0.9895; C 0.3968 0.0874 0.4080; C 0.1906 0.8126 0.4374; C 0.3007 0.9648 0.0846; C 0.5970 0.9837 0.3932; C 0.4438 0.7521 0.2436; C 0.8905 0.8292 0.1181; C 0.0535 0.0501 0.2944; C 0.3287 0.7787 0.3500; C 0.0879 0.8987 0.0905; C 0.3338 0.0202 0.3570; H 0.0579 0.8630 0.4995; H 0.0084 0.8897 0.3868; H 0.1819 0.9206 0.4748; H 0.5174 0.9839 0.2017; H 0.4898 0.0362 0.1063; H 0.3856 0.0552 0.1721; H 0.8086 0.9296 0.4139; H 0.6479 0.9079 0.3112; H 0.6579 0.8739 0.4137; H 0.6846 0.7784 0.3294; H 0.6603 0.6968 0.2729; H 0.6185 0.7042 0.3678; H 0.3400 0.6504 0.2534; H 0.3882 0.6575 0.1611; H 0.2251 0.7032 0.1593; H 0.5151 0.8424 0.1889; H 0.3323 0.8065 0.1157; H 0.5070 0.7621 0.1317; H 0.9150 0.7683 0.0099; H 0.7894 0.7307 0.0522; H 0.9935 0.7279 0.1175; H 0.7369 0.8830 0.9925; H 0.7398 0.9203 0.0923; H 0.6405 0.8404 0.0499; H 0.9819 0.7817 0.2509; H 0.7765 0.7749 0.1896; H 0.8621 0.8558 0.2392; H 0.9254 0.0015 0.1640; H 0.8064 0.0465 0.2069; H 0.8891 0.9638 0.2520; H 0.0987 0.1081 0.1947; H 0.1626 0.1530 0.2990; H 0.9629 0.1492 0.2276; H 0.0099 0.0145 0.4073; H 0.9172 0.0946 0.3591; H 0.1185 0.0933 0.4302; H 0.4182 0.7199 0.4724; H 0.2543 0.6819 0.3860; H 0.4381 0.6751 0.3833; H 0.9972 0.9448 0.9583; H 0.1031 0.8669 0.9695; H 0.9111 0.8630 0.9608; H 0.3112 0.1162 0.4225; H 0.4378 0.1217 0.3688; H 0.4970 0.0767 0.4722; H 0.1114 0.7667 0.4179; H 0.2866 0.7987 0.5027; H 0.2205 0.9951 0.0258; H 0.3501 0.9236 0.0567; H 0.6414 0.9963 0.4656; H 0.6261 0.0296 0.3620"}, "gas": {"Sc(C8H17N2)3": {"search": "The learned potential OrbMol-v2 relaxed 48 shaken starts, with any groups turned, and no other isomer tried. DFT relaxed the shape that it has in the crystal's start, and the potential's lowest. The second ended lower, by 8.5 kJ/mol.", "ligand_atoms_at_bonding_distance": "Sc has 6 N", "dipole_D": 0.76, "structure_Å": "Sc -0.042 -0.031 -0.061; N 0.955 -0.860 1.702; N -0.511 1.369 -1.697; N -2.018 -0.914 0.250; N -0.061 1.127 1.838; N 1.631 1.014 -1.125; N -0.543 -1.941 -1.078; C 0.409 -3.181 2.384; C -2.897 1.310 -2.253; C -3.262 -1.438 2.318; C -1.770 2.144 3.366; C 0.510 3.227 3.057; C -1.133 3.173 1.196; C 3.366 2.558 -0.209; C 3.806 1.229 -2.342; C 3.632 0.093 -0.144; C 1.475 -2.398 -2.283; C -0.687 -2.464 -3.511; C -0.071 -4.282 -1.832; C 0.742 0.040 4.002; C 1.075 3.040 -2.579; C -2.949 -2.781 -1.089; C 1.491 -2.111 2.193; C -1.585 2.079 -2.361; C -3.267 -0.739 0.953; C -0.592 2.375 2.396; C 3.075 1.256 -0.983; C -0.010 -2.776 -2.161; C 0.533 0.127 2.504; C 0.763 1.787 -1.790; C -1.809 -1.889 -0.646; H 0.854 -4.143 2.686; H -0.142 -3.324 1.441; H -0.318 -2.879 3.155; H -3.190 1.180 -1.201; H -3.703 1.844 -2.778; H -2.792 0.307 -2.697; H -4.200 -1.249 2.865; H -2.420 -1.071 2.925; H -3.141 -2.527 2.201; H -2.556 1.558 2.866; H -2.205 3.109 3.674; H -1.476 1.605 4.277; H 0.942 2.748 3.947; H 0.105 4.204 3.366; H 1.325 3.404 2.338; H -1.556 4.135 1.525; H -1.922 2.602 0.678; H -0.326 3.369 0.473; H 3.020 3.459 -0.736; H 4.448 2.667 -0.033; H 2.859 2.520 0.768; H 4.896 1.280 -2.185; H 3.527 2.059 -3.004; H 3.580 0.287 -2.866; H 3.464 -0.866 -0.656; H 3.128 0.049 0.833; H 4.714 0.219 0.014; H 1.582 -1.322 -2.492; H 1.961 -2.969 -3.090; H 1.999 -2.615 -1.338; H -0.610 -1.384 -3.716; H -1.751 -2.737 -3.524; H -0.189 -3.010 -4.328; H 0.418 -4.470 -0.862; H 0.463 -4.860 -2.603; H -1.095 -4.674 -1.774; H 1.817 -0.058 4.223; H 0.360 0.909 4.540; H 0.246 -0.859 4.401; H 2.120 3.349 -2.519; H 0.820 2.881 -3.640; H 0.443 3.869 -2.222; H -2.651 -3.517 -1.838; H -3.761 -2.167 -1.512; H -3.367 -3.319 -0.223; H 2.222 -2.478 1.448; H 2.057 -1.981 3.135; H -1.352 2.235 -3.435; H -1.727 3.095 -1.931; H -4.138 -1.084 0.364; H -3.421 0.344 1.113"}}}, "run_times": ["r²SCAN single point on a molecule, to choose its spin, in VASP (82 atoms): 105 s on 32 vCPUs (AMD EPYC).", "rev-vdW-DF2 relaxation of a crystal and its cell in VASP (328 atoms): 6,450 s on 32 vCPUs (AMD EPYC).", "single points on a crystal, up to r²SCAN+rVV10, in VASP (328 atoms): 1,233 s on 32 vCPUs (AMD EPYC).", "single points on a crystal, up to PBE0, in VASP (328 atoms): 4,441 s on 32 vCPUs (Intel Xeon).", "rev-vdW-DF2 single point on a molecule in its crystal's shape, in VASP (82 atoms): 175 s on 32 vCPUs (AMD EPYC).", "a search of a molecule's shapes, with the learned potential OrbMol-v2 (82 atoms): 508 s on 8 vCPUs (Intel Xeon).", "rev-vdW-DF2 relaxation of a molecule in VASP, 2 runs (82 atoms): 1,572 to 2,230 s each on 32 vCPUs (AMD EPYC, Intel Xeon).", "single points on a molecule, up to r²SCAN+rVV10, in VASP (82 atoms): 419 s on 32 vCPUs (Intel Xeon).", "single points on a molecule, up to PBE0, in VASP (82 atoms): 414 s on 32 vCPUs (AMD EPYC)."]}